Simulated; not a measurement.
{"formula": "Cd3O2S", "space_group": "Cc", "property": "point defect", "of": {"defect": "Li on Cd's site", "site": ["Cd", "4a", 0.0568, 0.3956, 0.0427]}, "method": {"name": "DD-RSH-CAM supercell at one k-point, with the atoms held where r²SCAN left them after a search in PBEsol, and corrected for its size", "program": "VASP 6.6.1, with our DFT code for the band gap and the permittivities, and pydefect 0.10.1 for the correction", "known_error": "Four deep acceptors' levels were 0.4 to 1.2 eV deeper than measured."}, "notes": ["Charges from +1 to −1 were calculated, in a supercell of 48 atoms whose images lie 9.9 Å apart. There, at one mean-value k-point, away from Γ, VASP relaxed twelve defect structures with PBEsol, and then, with r²SCAN, the best at each charge that the defect held. A relaxation stops, often at its first step in the second functional, once it is predicted to gain under 4 meV more in the first or 8 meV in the second, and that gain is counted. One that runs out of steps may have up to 50 meV left. The size correction (after Kumagai and Oba) uses a static permittivity of 10.9 to 11.1 by axis, from our DFT code's perturbation theory with r²SCAN. That functional gives this crystal a direct gap of only 0.42 eV, so the permittivity is a rough one, from a coarse k-mesh that avoids the points of high symmetry. Of three sites it is on the one that is lowest at a charge of −1, by 0.04 and 0.05 eV in PBEsol. Its other charges were started only there, and on another site its levels may differ.", "This Li has no valence electron left to give once the defect's charge is −1, so at +1 the further holes are on the host's atoms. Only the nearest neighbours are listed, so longer bonds may be left out.", "In our tests on nine oxides of Zn, Cd or main-group metals, DD-RSH-CAM's gap was always wider than the measured one, by 0.7 eV on average. So this gap may be too wide, and levels may lie nearer one edge or both than is given.", "The remaining notes are on the crystal's structure and ground state.", "The gap of an oxide of Zn, Cd, In or tetravalent Sn in r²SCAN is often half the real one."], "caution": "Some of these results are doubtful; see the notes after them.", "structure": {"cell": {"a": 6.493, "b": 11.371, "c": 6.449, "beta": 108.76}, "sites": [["Cd", "4a", 0, 0.0804, 0], ["Cd", "4a", 0.0561, 0.2263, 0.5059], ["Cd", "4a", 0.0568, 0.3956, 0.0427], ["O", "4a", 0.4116, 0.2587, 0.6427], ["O", "4a", 0.4101, 0.4185, 0.1387], ["S", "4a", 0.4112, 0.0903, 0.1324]], "relaxed_in": "r²SCAN", "starting_structure": "a calculated one from the Alexandria database"}, "values": {"host_band_gap_eV": 1.58, "stable_charges": [1, 0, -1], "transition_levels": [{"charges": "+1/0", "above_valence_band_eV": 0.17, "below_conduction_band_eV": 1.41}, {"charges": "0/-1", "above_valence_band_eV": 0.73, "below_conduction_band_eV": 0.85}]}, "ground_state": {"method": "r²SCAN", "program": "our DFT code", "energy_above_hull_meV_per_atom": 88, "magnetic_order": "none"}, "notes_on_the_results": {"notes": ["Those differ slightly, which adds to the error of any difference between the runs, and can by itself fail a check.", "VASP then ran DD-RSH-CAM on three of the defect's structures and on the perfect cell, with the atoms held. Those are the states that were stable in r²SCAN or might become so, and the hybrid hasn't tested any other charge. The valence-band top is the perfect cell's highest level, moved by r²SCAN's step from its k-point to the true top, and the gap of 1.6 eV is DD-RSH-CAM's by our DFT code. DD-RSH-CAM's share of exact exchange falls from 100% at short range to 15% at long range, which is the inverse of the crystal's electronic permittivity, and is half way between at 0.4 Å.", "As the Fermi level rises through the gap, the defect's charge goes from +1 to 0, then −1. (+1/0) lies 0.17 eV above the valence-band top and 1.41 eV below the conduction-band bottom. (0/−1) lies 0.73 eV above the valence-band top and 0.85 eV below the conduction-band bottom.", "Counting from the valence-band top, the study from r²SCAN's energies, in HSE06's gap of 1.1 eV, has (0/−1) at 0.19 eV. That puts (0/−1) 0.95 eV below HSE06's conduction-band bottom.", "At a charge of −1, it has 2 O at 1.95 Å and 2 S at 2.45 to 2.57 Å, where Cd had 2 O at 2.19 Å and 2 S at 2.51 to 2.55 Å, and lies 0.3 Å off the site. At a charge of 0, with one unpaired electron and 60% of the atoms' spin on two S, it has 2 O at 1.95 Å and 2 S at 2.50 to 2.56 Å, where Cd had 2 O at 2.19 Å and 2 S at 2.51 to 2.55 Å, and lies 0.3 Å off the site. At a charge of +1, it has 2 O at 1.88 Å and 2 S at 2.32 to 2.34 Å, where Cd had 2 O at 2.19 Å and 2 S at 2.51 to 2.55 Å, and 2 O atoms have moved 1.2 Å off their sites, and two O have formed a bond of 1.52 Å.", "At a charge of +1, DD-RSH-CAM leaves a force of 1.1 eV/Å, net of any in the perfect cell, on an atom, so that state might gain up to some tenths of an eV by relaxing."]}, "run_times": {"this_property": ["Our DFT code, r²SCAN DFPT permittivity and Born charges with their ground state (12 atoms, 192 k-points, further k-points of its own for the field's response): 2.9 min on 16 vCPUs (AMD EPYC).", "Our DFT code, RPA@r²SCAN dielectric matrix at one q-point with its ground state (12 atoms, 3 k-points, 940 empty bands, 150 eV screening cutoff): 32 s on 16 vCPUs (Intel Xeon).", "Our DFT code, DD-RSH-CAM single point (12 atoms, 80 k-points): 5.4 min on 16 vCPUs (Intel Xeon).", "Our DFT code, r²SCAN single point (12 atoms, 36 k-points): 7 s on 4 vCPUs (AMD EPYC 9R45).", "Our DFT code, HSE06 single point (12 atoms, 80 k-points): 84 s on 16 vCPUs (Intel Xeon).", "Our DFT code, r²SCAN single point with band energies (12 atoms, 100 k-points, bands at 4 k-points): 21 s on 4 vCPUs (Intel Xeon 6975P-C).", "Our DFT code, r²SCAN DFPT permittivity and Born charges with their ground state (12 atoms, 36 k-points): 15 min on 4 vCPUs (Intel Xeon Platinum 8488C).", "Our DFT code, r²SCAN DFPT Γ-point phonons with their ground state (12 atoms, 36 k-points): 75 min on 4 vCPUs (Intel Xeon 6975P-C).", "pydefect, finite-size charge corrections, 13 runs: 2 to 3 s each on 4 vCPUs (Intel Xeon), summing to 27 s.", "Its runs, timed or not, include those on the perfect crystal, and the semilocal search for the defect's structures."]}}